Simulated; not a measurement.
{"formula": "KLiRuCl6", "space_group": "P-31c", "property": "orbital make-up of the electronic states", "method": {"name": "r²SCAN+rVV10, with Löwdin's projections of the states", "program": "our DFT code", "known_error": "In our tests on 61 crystals, our DFT code and VASP agreed within 0.05 eV on a centre and 1 point on a share nine times in ten, but another choice of orbitals often changes a share by 10 to 60% of itself, and typically moves a centre by 0.1 eV, or by 0.3 for an early metal's d and 0.7 for a metal's p."}, "notes": ["Our DFT code projects the states on free atoms' orbitals, made orthogonal by Löwdin's method, and our own script averages over energy, so counts and shares are approximate.", "The remaining notes are on the crystal's structure and ground state.", "Without a U, the gap in r²SCAN+rVV10 of a compound with moments on an open d shell can be several times too narrow.", "r²SCAN+rVV10 can choose the wrong magnetic order, or give one to a crystal that really has none."], "caution": "The crystal's structure or ground state is in some doubt; see the notes after the results.", "values": {"filled_shells": null, "shares_of_the_band_edges_percent": null}, "structure": {"cell": {"a": 6.316, "c": 13.434}, "sites": [["K", "2b", 0, 0, 0], ["Li", "2c", "1/3", "2/3", 0.25], ["Ru", "2d", "2/3", "1/3", 0.25], ["Cl", "12i", 0.0205, 0.3787, 0.6491]], "relaxed_in": "r²SCAN+rVV10", "starting_structure": "a calculated one from the Alexandria database"}, "ground_state": {"method": "r²SCAN+rVV10", "program": "our DFT code", "energy_above_hull_meV_per_atom": 48, "magnetic_order": "ferromagnetic", "kind_of_order_is_decided_in_this_method": false}, "notes_on_the_results": {"notes": ["A run for this analysis departs from the ground state's: the gap between the same k-points is 0.07 eV in place of 0.40. So one of the two isn't converged, or they are in different states. For that reason its figures, which follow, don't count as the crystal's values. Filled states per atom, of the shells that this analysis covers, with their centre, and in brackets their mean energies around the 10% and the 90% mark: K 3p, 6.0 electrons at −12.71 eV (−12.74 to −12.66); Ru 4d, 6.6 electrons at −3.36 eV (−5.24 to −0.18); Cl 3p, 5.5 electrons at −3.00 eV (−5.01 to −1.61). Energies are from the valence-band top, and states are counted down to −12 eV, or −17 for K 3p and Cl 3p. A shell may have gaps between its marks, and a little weight in a distant band can pull either one far out. The highest energy at which K 3p holds most of the states is −12.65 eV, and the next band begins 7.20 eV above that.", "A run for this analysis departs from the ground state's: the gap between the same k-points is 0.07 eV in place of 0.40. So one of the two isn't converged, or they are in different states. For that reason its figures, which follow, don't count as the crystal's values. States within 0.3 eV of the valence-band top: 69% Ru 4d, 28% Cl 3p and 3% in other orbitals. The highest filled state itself is 68% Ru 4d and 30% Cl 3p. States within 0.3 eV of the conduction-band bottom: 66% Ru 4d and 33% Cl 3p. The lowest empty state itself is 65% Ru 4d and 34% Cl 3p. The analysis covers only Ru 4d and Cl 3p, so any other shell, such as the s of K, Li and Ru, counts among the other orbitals, however large its part. The other spin's edge lies 0.57 eV below the top and 1.51 eV above the bottom. The top and the bottom have the same spin.", "The remaining notes are on the crystal's structure and ground state.", "The magnetic order is undecided, since the lowest states are too close to rank with confidence.", "The ground state leaves out spin–orbit coupling, which is strong on Ru, and can change or remove the moments, and with them the order and any gap."]}, "run_times": {"this_property": ["Our DFT code, r²SCAN+rVV10 single point with density of states, 2 runs (18 atoms, 500-point k-mesh for the density of states, spin-polarised): 74 s (108 k-points) and 87 s (192 k-points) on 16 vCPUs (Intel Xeon)."]}}